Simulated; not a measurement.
{"formula": "Ba3Nb2O2(PO4)4", "space_group": "P-1", "property": "point defect", "of": {"defect": "interstitial H"}, "method": {"name": "r²SCAN supercell at one k-point, searched from several starting structures in PBEsol, corrected for its size, and set against HSE06's band edges", "program": "VASP 6.6.1, with our DFT code for the band edges and the permittivity, and pydefect 0.10.1 for the correction", "known_error": "This sort of defect wasn't checked systematically, but donors' levels deeper than 0.1 eV were 0.4 eV from measured ones on average, and anion vacancies' 0.6 eV; formation energies were 0.5 eV off for Schottky and Frenkel pairs, nearly all in halides, and a like calculation of neutral oxygen vacancies was 0.8 eV off."}, "notes": ["Charges from +1 to −1 were calculated, in a supercell of 81 atoms whose images lie 11.1 Å apart. There, at one mean-value k-point, away from Γ, VASP relaxed eleven defect structures with PBEsol, and then, with r²SCAN, the best at each charge that the defect held. A relaxation stops, often at its first step in the second functional, once it is predicted to gain under 4 meV more in the first or 8 meV in the second, and that gain is counted. One that runs out of steps may have up to 50 meV left. The size correction (after Kumagai and Oba) uses a static permittivity of 8.2 to 12.4 by axis.", "The remaining notes are on the crystal's structure and ground state.", "In a wide-gap oxide of Ti, V, Nb, Ta, Mo or W, the gap in r²SCAN is typically 0 to 15% below the measured edge of absorption, by our tests."], "values": {"host_band_gap_eV": 4.89, "stable_charges": [1, 0, -1], "transition_levels": [{"charges": "+1/0", "above_valence_band_eV": 3.6, "below_conduction_band_eV": 1.3}, {"charges": "0/-1", "above_valence_band_eV": 4.58, "below_conduction_band_eV": 0.31}], "formation_energy_with_fermi_level_at_valence_band_top_eV": {"+1": -2.38, "0": 1.21, "-1": 5.79}, "formation_energy_with_fermi_level_in_mid_gap_eV": 0.06, "growth_for_these_energies": {"favours_the_defect": "most", "chemical_potentials_from_elements_at_0_K_eV": {"H": -0.71}, "in_equilibrium_with": ["H₂ gas at 1000 K and 1 bar"]}, "unpaired_electrons": {"+1": 0, "0": 1, "-1": 0}, "capture_of_a_carrier": {"charge_before": 0, "captures": "hole", "zero_phonon_line_eV": 3.6, "relaxation_energy_eV": 1.0, "mean_phonon_energy_meV": 99, "huang_rhys_factor": 10.1, "classical_barrier_to_nonradiative_capture_eV": 1.68, "emission_peak_if_radiative_eV": 2.6, "emission_width_at_300_K_eV": 0.76}}, "structure": {"cell": {"a": 4.943, "b": 8.986, "c": 9.564, "alpha": 87.42, "beta": 79.97, "gamma": 78.92}, "sites": [["Ba", "1a", 0, 0, 0], ["Ba", "2i", 0.5056, 0.7706, 0.4067], ["Nb", "2i", 0.2339, 0.6162, 0.7714], ["P", "2i", 0.2034, 0.6306, 0.1396], ["P", "2i", 0.3188, 0.1232, 0.2793], ["O", "2i", 0.034, 0.7525, 0.2406], ["O", "2i", 0.0462, 0.1871, 0.2169], ["O", "2i", 0.0652, 0.4902, 0.1396], ["O", "2i", 0.249, 0.0676, 0.4304], ["O", "2i", 0.232, 0.5691, 0.5956], ["O", "2i", 0.2558, 0.6919, 0.9878], ["O", "2i", 0.4677, 0.2608, 0.2865], ["O", "2i", 0.4881, 0.5718, 0.1913], ["O", "2i", 0.4935, 0.0011, 0.1797]], "relaxed_in": "r²SCAN", "starting_structure": "a measured one from the Crystallography Open Database"}, "ground_state": {"method": "r²SCAN", "program": "our DFT code", "energy_above_hull_meV_per_atom": 0, "magnetic_order": "none"}, "notes_on_the_results": {"notes": ["Aligned by the mean electrostatic potential, HSE06's valence-band top lies 0.80 eV below r²SCAN's, and its conduction-band bottom 0.44 eV above r²SCAN's, whose gap is 3.66 eV with the supercell's settings. Unless it is said below, a deep level stays put while those edges move, so its depth changes by that edge's shift.", "At a charge of +1, it has 1 O at 0.98 Å. At a charge of 0, with one unpaired electron and 91% of the atoms' spin on one Nb, it has 1 O at 0.97 Å. At a charge of −1, it has 1 Nb at 1.76 Å, and one O atom has moved 0.9 Å away from it.", "At a charge of 0 the defect can capture a hole from the valence-band top, which frees 3.60 eV. The atoms then move, by 2.2 amu^½ Å in mass-weighted distance, and give 1.00 eV to phonons, so the emission peaks at 2.60 eV. Of that relaxation, 0.37 eV is the correction for the cell's size, mostly for the ions' polarisation beyond it. The motion and its forces are only those within the cell. By the forces that set off that motion, the phonons' mean energy is 99 meV, and so the Huang–Rhys factor is 10. That makes the band 0.74 eV wide at half its height in the cold, and 0.76 eV at 300 K. The two states' parabolas cross 1.7 eV up, which is the classical barrier to capture without light. Any error in HSE06's gap passes into these energies. Stiff modes rule the phonons' mean energy, so the Huang–Rhys factor is a lower bound. The hole is taken from its band's edge, though by this method it first traps itself in this crystal, by 1.08 eV, which would lower the zero-phonon line by as much. In our tests in GaN, this method's emission peaks were 0.15 to 0.9 eV too low.", "H₂ is taken as no richer than at 1000 K and 1 bar, and all else is at 0 K. Steam and hydrogen's other gaseous compounds are counted only as solids at 0 K, so in a crystal that hydrogen reduces easily the true formation energy is higher. With the Fermi level less than 2.38 eV above the valence-band top its energy is below zero, so it would form until it had pushed the Fermi level back.", "The level (0/−1) lies inside r²SCAN's own conduction band, and would leave the gap if it moved with that edge to HSE06's. By this method, the last electron at a charge of −1 is bound hardly more deeply, if at all, than one that traps itself in the perfect crystal, which gains 0.99 eV with its self-interaction avoided. So it may belong or pass to the host, and that charge may not be stable. Only its likeliest places were calculated, so a lower one may have been missed. Only the nearest neighbours are listed, so longer bonds may be left out. In such a compound of Nb, HSE06's gap may be too wide as well as too narrow, and the levels' depths err with it. The edges' error also passes into the formation energies of charged states, and of those with a shallow or localised carrier."]}, "run_times": {"this_property": ["Our DFT code, r²SCAN single point (27 atoms, 24 k-points): 17 s on 4 vCPUs (AMD EPYC).", "Our DFT code, HSE06 single point with band energies (27 atoms, 16 k-points, bands at 1 k-point): 2.6 min on 16 vCPUs (AMD EPYC).", "Our DFT code, r²SCAN single point with band energies (27 atoms, 54 k-points, bands at 4 k-points): 11 s on 16 vCPUs (AMD EPYC).", "Our DFT code, r²SCAN DFPT Γ-point phonons, permittivity and Born charges with their ground state (27 atoms, 24 k-points, further k-points of its own for the field's response): 68 s on 16 vCPUs (AMD EPYC).", "pydefect, finite-size charge corrections, 13 runs: 2 to 4 s each on 4 vCPUs (AMD EPYC), summing to 35 s.", "Its runs, timed or not, include those on the perfect crystal, and any on an element, but not those behind its hull of competing phases."]}}